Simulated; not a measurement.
{"formula": "PtSnO4", "space_group": "C2/m", "property": "band gap", "method": {"name": "HSE06, without phonons or spin–orbit coupling, but for the values that name the coupling", "program": "dft", "known_error": "We have no test on such crystals, and in our tests on nine compounds of Pd, Pt or Ir without moments, none an oxide, fluoride or chloride, HSE06 missed the measured gap by 0.3 eV on average, either way."}, "notes": ["If this gap lies between the filled and the empty d levels of Pt, excitations within that shell can absorb light far below it.", "HSE06's band edges were sought on its k-mesh, at points where the ground state's bands lie at or near their edges, and where its own levels pointed to a narrower gap. So a place that symmetry doesn't fix is usually taken from those bands, and is only rough.", "The change that spin–orbit coupling makes to the gap is from HSE06 made self-consistent with it.", "Coordinates of k are in the reciprocal axes of the conventional cell."], "structure": {"cell": {"a": 8.518, "b": 3.174, "c": 5.467, "beta": 102.75}, "sites": [["Pt", "2a", 0, 0, 0], ["Sn", "2d", 0, 0.5, 0.5], ["O", "4i", 0.1171, 0, 0.3643], ["O", "4i", 0.3873, 0, 0.1172]], "relaxed_in": "r²SCAN+rVV10", "starting_structure": "a calculated one from the Alexandria database"}, "values": {"band_gap_eV": 3.8, "gap_type": "indirect", "valence_top_at": "near k = (0, 0.1, 0.5)", "conduction_bottom_at": "near k = (0.63, 0, −0.45)", "least_direct_gap_eV": 3.85, "least_direct_gap_at": "zone-boundary point k = (0, 0, 0.5)", "band_gap_with_spin_orbit_eV": 3.7, "least_direct_gap_with_spin_orbit_eV": 3.75}, "ground_state": {"method": "r²SCAN+rVV10", "program": "dft", "energy_above_hull_meV_per_atom": 132, "band_gap_eV": 2.38, "band_gap_with_spin_orbit_eV": 2.31, "magnetic_order": "none"}, "notes_on_the_results": {"notes": ["The remaining notes are on the crystal's structure and ground state.", "Another structure of this formula, one from OQMD in space group Cmmm, lies 102 meV per atom below the crystal."]}, "run_times": {"this_property": ["HSE06 single point with band energies, 2 runs (6 atoms): 6 s (60 k-points, bands at 4 k-points) and 12 s (128 k-points, bands at 7 k-points) on 16 vCPUs (AMD EPYC).", "HSE06+SOC single point with band energies (6 atoms, 60 k-points, bands at 4 k-points): 22 s on 16 vCPUs (AMD EPYC).", "Together these used 11 vCPU-minutes."]}}